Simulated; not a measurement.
{"formula": "AlGeTe3", "space_group": "Cmc2_1", "property": "band gap", "method": {"name": "HSE06, without phonons or spin–orbit coupling, but for the values that name the coupling", "program": "dft", "known_error": "In our tests HSE06 closed several narrow gaps, of up to 0.3 eV, and an optical one of 0.75 eV. A zero can also be false where the real crystal has a lower symmetry."}, "notes": ["The calculation keeps the crystal's symmetry, so it could miss a gap that needs orbitals or charges to order, or atoms to pair."], "values": {"band_gap_eV": 0.0, "band_gap_with_spin_orbit_eV": 0.0}, "structure": {"cell": {"a": 4.061, "b": 21.45, "c": 6.9}, "sites": [["Al", "4a", 0, 0.1241, 0], ["Ge", "4a", 0, 0.3356, 0.0676], ["Te", "4a", 0, 0.0987, 0.3692], ["Te", "4a", 0, 0.2296, 0.8082], ["Te", "4a", 0, 0.4367, 0.3427]], "relaxed_in": "r²SCAN+rVV10", "starting_structure": "a calculated one from the Alexandria database"}, "ground_state": {"method": "r²SCAN+rVV10", "program": "dft", "energy_above_hull_meV_per_atom": 76, "band_gap_eV": 0.0, "band_gap_with_spin_orbit_eV": 0.0, "magnetic_order": "none"}, "notes_on_the_results": {"notes": ["When HSE06 is made self-consistent with spin–orbit coupling, there is still no gap.", "The remaining notes are on the crystal's structure and ground state.", "The crystal lies 76 meV per atom above another structure of this formula, one built by analogy with a form of AlSiTe₃, in space group P-31m."]}, "run_times": {"this_property": ["HSE06 single point with band energies (10 atoms, 80 k-points, bands at 8 k-points): 40 s on 16 vCPUs (AMD EPYC).", "r²SCAN+SOC single point with band energies (10 atoms, 135 k-points, with a search for the band edges over many further k-points): 26 s on 16 vCPUs (AMD EPYC).", "HSE06+SOC single point with band energies (10 atoms, 80 k-points, bands at 2 k-points): 5.1 min on 32 vCPUs (AMD EPYC).", "r²SCAN single point, 2 runs (10 atoms): 12 s (36 k-points) and 33 s (288 k-points) on 4 vCPUs (AMD EPYC).", "r²SCAN single point with band energies (10 atoms, 144 k-points, bands at 168 k-points): 26 s on 16 vCPUs (AMD EPYC).", "Together these used 3.2 vCPU-hours."]}}